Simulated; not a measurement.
{"formula": "NiSb2O6", "space_group": "P321", "property": "refractive index and optical absorption", "method": {"name": "r²SCAN+U by independent particles, moved to HSE06's gap, without excitons, local fields, phonons or spin–orbit coupling", "program": "dft", "known_error": "We have no test on magnets, and in our tests on 54 other crystals with direct gaps over 1.2 eV, it missed the refractive index measured below the gap by 3% on average."}, "notes": ["In a magnet one shift for all transitions is crude, and those within an ion's own shell, which colour many such crystals, are missing. If p, d or f levels of Sb form a band edge, spin–orbit coupling mixes them, which can brighten a weak or forbidden transition, though not one that parity forbids.", "The onsets share the error of HSE06's gap. In our tests on 44 magnetic insulators of 3d metals, HSE06 missed the measured gap, mostly an edge of absorption, by 0.7 eV on average, and was usually too wide.", "The remaining notes are on the crystal's structure and ground state.", "In our tests on oxides of divalent Mn or Ni, the gap in r²SCAN with a U was mostly too narrow, by up to 1.8 eV.", "r²SCAN+U can choose the wrong magnetic order, or give one to a crystal that really has none."], "caution": "Some of these results are doubtful; see the notes after them.", "structure": {"cell": {"a": 8.682, "c": 4.467}, "sites": [["Ni", "1a", 0, 0, 0], ["Ni", "2d", "1/3", "2/3", 0.4962], ["Sb", "3e", 0.3512, 0, 0], ["Sb", "3f", 0.6855, 0, 0.5], ["O", "6g", 0.1047, 0.2274, 0.2372], ["O", "6g", 0.1059, 0.5659, 0.2543], ["O", "6g", 0.2163, 0.439, 0.7389]], "relaxed_in": "r²SCAN+U (U = 2.4 eV on Ni)", "starting_structure": "a calculated one from the Alexandria database"}, "values": {"refractive_index_at_long_wavelengths": 2.06, "electronic_permittivity": 4.26, "refractive_index_at_589_nm": 2.15, "refractive_index_at_589_nm_by_polarisation": {"across c": 2.17, "along c": 2.12}, "birefringence_at_long_wavelengths": 0.052, "birefringence_at_589_nm": 0.045, "abbe_number": null, "onset_of_direct_absorption_at_1_per_μm_eV": 2.53, "onset_above_band_gap_eV": 0.73, "onset_of_direct_absorption_at_10_per_μm_eV": 4.33, "direct_absorption_at_589_nm_per_μm": 0.12, "efficiency_of_an_ideal_solar_cell_0.5_μm_thick_by_direct_absorption_percent": 10.1}, "ground_state": {"method": "r²SCAN+U", "program": "dft", "energy_above_hull_meV_per_atom": 60, "magnetic_order": "ferrimagnetic", "kind_of_order_is_decided_in_this_method": false}, "notes_on_the_results": {"notes": ["Every transition is moved up by 0.89 eV, which makes the least direct gap 1.81 eV, as in HSE06. That is also its band gap, to within 0.02 eV.", "The transition across r²SCAN+U's least direct gap, at Γ, is weak: its Kane energy 2|p|²/m is 0.01 eV, as a mean over polarisations (0.02 across c and 0.00 along c). That is summed over the 2 transitions within about 0.03 eV of the lowest. The first transition at that point whose mean Kane energy is 1 eV or more lies 0.78 eV higher.", "Direct absorption that is under 1 per μm, but can still matter in a thick piece, begins at the least direct gap of 1.81 eV.", "The polarisations' onsets lie close together: their spread, from where one reaches 1 per μm to where all do, is 0.03 eV.", "Up to 9 eV, the mean ε₂, smoothed by 0.1 eV, has peaks of 1.8 at 4.6 eV and 3.3 at 7.3 eV.", "Light of 589 nm lies above the direct gap, so the index there is the real part of a complex one, which we haven't tested and which can change fast with the wavelength. The mean index rises by 0.0944 from 656 to 486 nm, for an Abbe number of 12.2, which doesn't count, since the crystal absorbs at or near those wavelengths.", "Sunlight (AM1.5G) offers 19.5 mA/cm² above the band gap of 1.80 eV, of which a film 500 nm thick on a mirror, with no reflection at its front, absorbs 7.4. With only the radiative loss of a perfect absorber with that gap, a film's efficiency would be 10.1%.", "The remaining notes are on the crystal's structure and ground state.", "The crystal lies 60 meV per atom above another structure of this formula, one from the Materials Project in space group P4_2/mnm.", "The magnetic order is undecided, since the lowest states are too close to rank with confidence."]}, "run_times": {"this_property": ["HSE06 single point with band energies (27 atoms, 36 k-points, bands at 4 k-points, spin-polarised): 1.9 min on 16 vCPUs (AMD EPYC).", "r²SCAN+U single point with independent-particle optics (27 atoms, 180 k-points, 45-point k-mesh for the optics, 211 bands, k·p interpolation between the k-points, spin-polarised): 95 s on 16 vCPUs (AMD EPYC).", "r²SCAN+U single point with independent-particle optics (27 atoms, 180 k-points, 1 k-point for the optics, 49 empty bands, spin-polarised): 1.7 min on 16 vCPUs (AMD EPYC).", "Together these used 84 vCPU-minutes."]}}